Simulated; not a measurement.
{"formula": "TiIr2Pt", "space_group": "P4/mmm", "property": "optical response and colour of a metal", "method": {"name": "r²SCAN", "program": "dft", "known_error": "In our tests on 21 metals, its reflectance near 633 nm missed the measured one by 4 percentage points in the median, but by 19 to 28 in copper, TiN and AuAl₂, and in an earlier test by 38 in VN."}, "notes": ["The spectrum is that of independent particles, without local fields or spin–orbit coupling. The free electrons' damping isn't calculated, but taken as 0.1 eV. The transitions between bands are smeared by 0.1 eV, and their lifetimes, which would smooth peaks and dips, are left out.", "A reflectance is a flat surface's at normal incidence, and the colour is that of its mirror reflection in daylight. They and ε are means over polarisations. The film is free-standing and has that mean ε, and the sunlight is AM1.5G. The sphere is far smaller than the wavelength, and a value for a range is a mean over photon energy.", "The lowest plasmon is taken as the first energy at which ε₁ rises through zero with an ε₂ under 2, or under 5 if that zero is sharp."], "values": {"unscreened_plasma_energy_of_free_electrons_eV": 5.4, "least_unscreened_plasma_energy_over_polarisations_eV": 4.98, "polarisation_of_plasmon_and_onset": "across c", "lowest_plasmon_eV": null, "interband_onset_eV": null, "reflectance_percent": {"450 nm": 66, "550 nm": 64, "633 nm": 64, "650 nm": 63}, "permittivity_at_633_nm": {"ε1": 25, "ε2": 51}, "interband_ε2": {"0.5 eV": 4.3, "0.75 eV": 19, "1 eV": 32, "1.25 eV": 29, "1.5 eV": 26, "2 eV": 51, "3 eV": 40, "5 eV": 8.0}, "colour_CIELAB": {"L*": 84, "a*": 1, "b*": -2, "C*": 2}, "sunlight_absorbed_by_an_opaque_piece_percent": 39, "daylight_through_a_10_nm_film_percent": 7, "width_of_hyperbolic_range_eV": 0.0, "absorption_of_a_small_sphere_in_water_um2_per_um3": {"400 to 700 nm": 5.5, "700 to 1350 nm": 2.9}, "mean_interband_ε2_from_800_to_2500_nm": 24}, "structure": {"cell": {"a": 3.891, "c": 3.819}, "sites": [["Ti", "1a", 0, 0, 0], ["Ir", "2e", 0, 0.5, 0.5], ["Pt", "1c", 0.5, 0.5, 0]], "relaxed_in": "r²SCAN", "starting_structure": "a calculated one from the Alexandria database"}, "ground_state": {"method": "r²SCAN", "program": "dft", "energy_above_hull_meV_per_atom": 1, "magnetic_order": "none"}, "notes_on_the_results": {"notes": ["The free electrons' plasma energy is 5.40 eV (5.6 across c and 5.0 along c). The plasmon is given for light polarised across c, where the crystal conducts best. That polarisation's ε₁ first rises through zero at 0.71 eV, but with an ε₂ of 25 that is too damped to count as a plasmon. That polarisation has no plasmon up to 24 eV.", "Up to 8 eV, the mean ε₂ of the transitions between bands has local peaks of 31 at 1.0 eV and 51 at 2.0 eV. For light polarised across c, the ε₂ of the transitions between bands is already over 1 at 0.3 eV, the lowest energy that is looked at, so no onset is given.", "At 633 nm, depending on the polarisation, it reflects 62% across c and 66% along c, a contrast of 4 points.", "Between 0.5 and 5 eV, a small sphere of it in water absorbs with its most prominent peak at 0.68 eV, where its cross-section for each volume is 3.4 μm² per μm³ and ε is −1.1 + 18i for the polarisation that absorbs most. By 5 eV that cross-section has risen further, to 48. The sphere's plasmon needs ε₁ near −3.5 and a small ε₂.", "From 2.59 eV to 2.66 eV, ε₁ is negative for one polarisation and positive for another. But to count as hyperbolic it has to be larger in size than ε₂ in both, and no such range is 0.05 eV wide. Within that stretch it comes nearest at 2.62 eV, where ε is 1.3 + 42i across c and −2.2 + 52i along c."]}, "run_times": {"this_property": ["r²SCAN single point with independent-particle optics (4 atoms, 1,008 k-points, 252-point k-mesh for the optics, 72 bands, k·p interpolation between the k-points): 38 s on 4 vCPUs (AMD EPYC)."]}}